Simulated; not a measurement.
{"title": "Diffusion of Ir through NbC, by C vacancies", "series": ["Guests in NbC, on the C site", "Ir in conducting carbides, on a non-metal's site"], "method": "Plane-wave PAW DFT in our DFT code, in a neutral periodic cell of the ideal crystal, of fixed size, at 0 K, with no zero-point energy or spin–orbit coupling. The learned potential PET-OMat-S 1.0 proposed starting structures, and gives none of the values. r²SCAN relaxed them with quicker settings: a 2×2×2 k-mesh, a smearing of 0.2 eV, coarser grids, larger cores for a host's late metals, and plane waves that fade out around 390 eV. r²SCAN's energies are single points at those structures, on a 5×5×5 mesh (interpolated from a coarser one) with that cutoff at 570 eV and a search for lower electronic and magnetic states, and are extrapolated from a smearing of 0.1 eV to none. PBEsol, RPBE and optB86b-vdW gave single points on the coarse mesh, with spin only where r²SCAN has moments and with those structures stretched to each one's own lattice, and take r²SCAN's correction for the mesh.", "search": "The potential found 4 forms and tried 44 paths between them. r²SCAN then made 5 relaxations, screened the saddles that could matter by single points, and made 2 climbing-image elastic bands, from bent starts. No saddle's vibrations were calculated. The search allows one vacancy, within 5.8 Å of the guest, and at most one host atom on a wrong site, so it leaves out clusters of vacancies. This is diffusion through the perfect lattice, while in a real film grain boundaries are often much faster.", "definitions": "The migration barrier is the highest saddle of the lowest path found on which the guest can travel without end, over the defect's lowest form. The pair has to travel as a whole, so the vacancy must also get round the guest, or leave it and come back. A binding energy is positive where the two attract. The activation energies are the highest saddle over the lone guest on its site, with and without the cost of making the vacancy, and hold at low temperature while few guests are paired. But where a vacancy costs less than the binding energy, most guests on these sites are paired in equilibrium, so the one with equilibrium vacancies counts from the pair, and equals the migration barrier. Clusters aren't allowed for. A guest that prefers another sort of site has to pay that difference too. A removed host atom goes to a reservoir at either of two limits. Each is where the host meets that pure element (body-centred cubic Nb; diamond) or, if that comes first, where the other element's vacancies cost nothing. Each method has its own limits, which are named as in r²SCAN. These are outer bounds, which ignore antisites, the host's other compounds and any that the guest would form. A relaxation volume is by how much the defect would swell a free crystal, and directions are on the conventional cell's three axes.", "known_errors": "Against measurements, the main method's activation energies with equilibrium vacancies, taken at a pure element's chemical potential or midway between the two and not at these records' narrower limits, were 51% off on average (2.25 eV, and at worst 101% too high, for Mo in MoSi₂) for 10 cases in TiC, ZrC, NbC, NiAl, MoSi₂, TiSi₂, CoSi₂ and TiN, and 9 were too high. That misses our mark for the values. The other functionals erred alike. The cell's size and the search's limits explain a part. The rest, which wasn't tested, is probably that real samples are off stoichiometry, and diffuse by clusters of defects or along boundaries. So diffusion in a real film may be many decades faster. The barrier wasn't checked apart from the other terms. In tests, a final mesh 1.6 times as dense moved 9 barriers by 0.01 eV on average (0.4% of their size, and 0.03 eV at most), and 21 vacancies' formation energies by 0.03 eV on average (1.4% of their size, and 0.13 eV at most). Cells of twice the size moved 14 barriers by 0.09 eV on average (3.0% of their size, and 0.39 eV at most), and 12 vacancies' formation energies by 0.07 eV on average (2.3% of their size, and 0.29 eV at most). VASP in our DFT code's place moved 7 barriers by 0.01 eV on average (0.3% of their size, and 0.02 eV at most), and 4 vacancies' formation energies by 0.01 eV on average (0.3% of their size, and 0.02 eV at most). The search can miss a lower path or form. Of 53 routes that a test searched again, twice as hard and with other potentials, 4 ended with a saddle or a resting form over 0.1 eV lower, and 2 with one that much higher, by up to 23% of the barrier. Binding energies are less sure in proportion. The denser mesh moved 7 of them by 0.03 eV on average (9% of their size, and 0.06 eV at most), and the larger cells moved 10 by 0.04 eV (10%, and 0.14 eV at most).", "host": {"name": "NbC", "structure": "rock salt", "space_group": "Fm-3m (225)", "r²SCAN lattice constants, Å": [4.482, 4.482, 4.482], "r²SCAN bulk modulus, GPa": 311, "supercell": "128 sites, at least 12.68 Å from their images", "formation energy, eV per atom": {"r²SCAN": -0.69, "PBEsol": -0.63, "RPBE": -0.61, "optB86b-vdW": -0.65}, "r²SCAN mean Bader charges, e": {"Nb": 1.85, "C": -1.85}}, "values": {"migration barrier, eV": {"r²SCAN": 2.73, "PBEsol": 2.67, "RPBE": 2.47, "optB86b-vdW": 2.71}, "binding energy of the lowest pair, eV": {"r²SCAN": 0.0, "PBEsol": 0.02, "RPBE": 0.03, "optB86b-vdW": 0.02}, "activation energy at a fixed concentration of vacancies, eV": {"r²SCAN": 2.73, "PBEsol": 2.64, "RPBE": 2.44, "optB86b-vdW": 2.69}, "r²SCAN binding energy of a pair 5.49 Å apart, eV": 0.0, "the path's highest hop that moves the guest": {"in which": "the guest moves 2.93 Å", "its top over the lowest pair, eV": {"r²SCAN": 1.73, "PBEsol": 1.84, "RPBE": 1.59, "optB86b-vdW": 1.88}}, "directions": "That barrier is for travel in all three dimensions."}, "rates": {"about": "Each is log₁₀ of a rate in s⁻¹, as ν exp(−E/kT) with that functional's energy. ν is 9.8 THz, the frequency in a sine-shaped well of the limiting hop's r²SCAN height, length and mass. That leaves out the entropy and the number of equivalent hops, which can add two or more decades, and an error of 0.1 eV is 0.75 decades at 400 °C.", "one pair's passages over the highest saddle": {"100 °C": {"r²SCAN": -23.9, "PBEsol": -23.0, "RPBE": -20.3, "optB86b-vdW": -23.6}, "400 °C": {"r²SCAN": -7.5, "PBEsol": -7.0, "RPBE": -5.5, "optB86b-vdW": -7.3}, "800 °C": {"r²SCAN": 0.2, "PBEsol": 0.5, "RPBE": 1.4, "optB86b-vdW": 0.3}}}, "the lowest form, in r²SCAN": {"form": "The guest is on a site of C, 0.01 Å from its centre. Empty site: C (5.5 Å from the guest).", "guest's nearest atoms' distances, Å": {"Nb": [2.45, 2.45, 2.47, 2.47, 2.47, 2.47]}, "guest's Bader charge, e": -1.4, "guest's Bader volume, Å³": 18.6, "guest's moment, μB": 0.0, "relaxation volume, Å³": 13.9, "atoms around the guest (x y z from it, Å)": "Nb -2.45 0.01 -0.01; Nb 0.01 -2.45 -0.01; Nb 0.02 0.02 -2.47; Nb 0.00 2.47 -0.01; Nb 2.47 0.00 -0.01; Nb 0.04 0.04 2.47; C -2.25 -2.25 -0.01; C -2.25 0.01 2.26; C 0.01 -2.25 2.26; C -2.25 2.27 -0.01; C 2.27 -2.25 -0.01; C -2.26 0.00 -2.27; C 0.00 -2.26 -2.27; C 2.26 2.26 0.00; C 0.02 2.27 2.26; C 2.27 0.02 2.26; C 0.01 2.27 -2.26; C 2.27 0.00 -2.26"}, "the highest saddle, in r²SCAN": {"on a hop in which": "an atom of C moves 3.18 Å", "that atom's nearest atoms' distances, Å": {"Ir": [2.03], "Nb": [2.04, 2.04, 2.15, 2.6], "C": [2.46]}, "guest's nearest atoms' distances, Å": {"C": [2.03], "Nb": [2.44, 2.45, 2.46, 2.49, 2.52, 2.52]}, "guest's Bader charge, e": -1.16, "guest's Bader volume, Å³": 17.7, "guest's moment, μB": 0.0, "relaxation volume, Å³": 19.1, "atoms around the guest (x y z from it, Å)": "C -1.25 1.41 0.75; Nb 0.02 -0.07 -2.44; Nb 2.44 -0.07 0.01; Nb -0.04 -0.13 2.45; Nb 0.03 -2.49 -0.02; Nb -2.51 -0.16 -0.02; Nb 0.20 2.51 -0.16; C -2.26 -0.06 -2.24; C 2.25 -0.04 2.25; C 0.03 2.23 -2.27; C 2.31 2.22 -0.01; C 2.28 -0.06 -2.27; C 0.01 -2.29 2.27; C 0.01 -2.32 -2.26; C -2.26 -2.32 -0.01; C 2.27 -2.32 0.00; C -2.31 -0.15 2.33"}, "path": {"about": "Energies here are r²SCAN's with the quicker settings, over form A, which is the lowest with the final ones. These hops can be repeated without end, and each round advances the guest by 1.58 Å along [1 0 1] on average.", "forms": {"A": {"energy, eV": 0.0, "form": "The guest is on a site of C, 0.01 Å from its centre. Empty site: C (5.5 Å from the guest)."}, "B": {"energy, eV": 0.36, "form": "The guest is on a site of C, 0.12 Å from its centre. Empty site: C (3.1 Å from the guest)."}}, "hops": [{"from": "B", "to": "B", "in which": "an atom of C moves 3.18 Å", "top, eV": 2.78}, {"from": "B", "to": "B", "in which": "the guest moves 2.93 Å", "top, eV": 1.77}]}, "notes_on_the_results": {"doubts": ["In PBEsol and RPBE, unlike r²SCAN, this ideal crystal would gain by forming vacancies or its elements at any chemical potentials, so they have no values at the limits. In PBEsol that may come only from a slight distortion of the perfect supercell."]}, "run_times": ["r²SCAN relaxation of the perfect supercell, in our DFT code (128 atoms): 99 s on 16 vCPUs (AMD EPYC).", "r²SCAN single points at the full cutoff, on the fine mesh with a search for lower electronic states, and on the coarse mesh, in our DFT code, 6 runs (127 to 128 atoms): 35 to 40 s each on one H100.", "single points in PBEsol, RPBE, optB86b-vdW, in our DFT code, 4 runs (127 to 128 atoms): 10 to 20 s each on one H100.", "relaxations of a reference crystal or molecule in each functional, in our DFT code, 8 runs (1 to 8 atoms): 7 to 19 s each on 8 vCPUs (AMD EPYC, AMD EPYC 9755).", "a search for forms and paths with the learned potential PET-OMat-S 1.0, which only proposes structures (127 atoms): 829 s on 8 vCPUs (AMD EPYC).", "a stretch of the search for the lowest path, which is many r²SCAN relaxations and elastic bands, in our DFT code (127 atoms): 64 s on one H100.", "a search for single sites' forms with the learned potential PET-OMat-S 1.0, which only proposes structures, 2 runs (127 to 128 atoms): 106 to 370 s each on 4 vCPUs (AMD EPYC).", "r²SCAN relaxations of one site, in our DFT code, 2 runs (127 to 128 atoms): 92 to 264 s each on 8 vCPUs (AMD EPYC, AMD EPYC 9755)."]}